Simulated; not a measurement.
{"formula": "Ag2CoScF7", "space_group": "Imma", "property": "surface energy and band edges", "of": {"face": "(0 1 1)", "terminations": ["F (out of 3 F), with F at 1.48 Å beneath it as cut", "2 F (out of 3 F), with F at 0.30 Å beneath it as cut"]}, "method": {"name": "r²SCAN+U (U = 2.3 eV on Co) on a slab", "program": "dft"}, "notes": ["The cut shares one plane's atoms unevenly between the two sides, and a face that ends in a whole plane can have very different values.", "The cut breaks 12.2 Ag–F (2.34 to 2.85 Å) and 4.1 Co–F (2.04 Å) bonds per nm², for the two new faces together.", "The slab's two sides differ, so its energy and stress are their means, and any pair of numbers is in the order of the terminations.", "In the slab, the orbitals that have a U started from the crystal's own filling. The free atoms were slightly shaken. The outer ions' other fillings weren't searched, and one may lie lower.", "The slab is bare and stoichiometric. A learned potential (PET-OMat) chose its cut and starting positions, from which r²SCAN+U relaxed it, with its middle held.", "The remaining notes are on the crystal's structure and ground state.", "In our tests on five chlorides and bromides, the gap in r²SCAN with a U was up to 1.5 eV too narrow. We have tested no fluoride, whose gap may be several eV too narrow.", "r²SCAN+U can choose the wrong magnetic order, or give one to a crystal that really has none."], "caution": "Some of these results are doubtful; see the notes after them.", "values": {"mean_surface_energy_J_per_m2": null, "ionisation_energy_eV": null, "electron_affinity_eV": null}, "structure": {"cell": {"a": 7.486, "b": 10.544, "c": 7.804}, "sites": [["Ag", "4a", 0, 0, 0], ["Ag", "4c", 0.25, 0.25, 0.25], ["Co", "4d", 0.25, 0.25, 0.75], ["Sc", "4b", 0, 0, 0.5], ["F", "4e", 0, 0.25, 0.8369], ["F", "8h", 0, 0.0941, 0.271], ["F", "16j", 0.1982, 0.1186, 0.5646]], "relaxed_in": "r²SCAN+U (U = 2.3 eV on Co)", "starting_structure": "a calculated one from the Materials Cloud three-dimensional crystals database, as copied in the data set Massive Atomic Diversity", "slab": {"atoms": 44, "thickness_A": 12.5, "surface_cell": {"a": 7.49, "b": 7.55, "gamma": 60.3}}}, "ground_state": {"method": "r²SCAN+U", "program": "dft", "energy_above_hull_meV_per_atom": 19, "magnetic_order": "antiferromagnetic"}, "notes_on_the_results": {"notes": ["The slab, or the cell that it's set against, may not have kept the crystal's state of spins and orbitals. So its figures are unreliable, and none is given as a value."], "on_the_method": {"known_error": "None applies, since it gives no value."}}, "run_times": {"this_property": ["The learned potential PET-OMat, first guess at the structure, which DFT may not use (22 atoms): 8 s on 4 vCPUs (AMD EPYC).", "The learned potential PET-OMat, screening and relaxations of candidate slabs, 4 runs: from 2.9 min (at most 96 atoms, 1 face) to 14 min (at most 96 atoms, 11 faces) on 16 vCPUs (AMD EPYC), summing to 24 min.", "r²SCAN+U single point, 10 runs (spin-polarised): from 20 s (22 atoms, 42 k-points) to 14 min (132 atoms, 6 k-points, cell with vacuum) on 16 vCPUs, summing to 40 min.", "r²SCAN+U single point, 2 runs (22 atoms, 36 k-points, spin-polarised): 48 to 70 s each on 4 vCPUs (Intel Xeon).", "r²SCAN+U relaxation in a fixed cell, 7 runs (spin-polarised): from 81 s (22 atoms, 36 k-points, 6 steps) to 38 min (88 atoms, 6 k-points, cell with vacuum, 20 steps) on 16 vCPUs (Intel Xeon), summing to 91 min.", "r²SCAN+U single point, with its SCF unconverged, 2 runs (66 atoms, 64 k-points, spin-polarised, cell with vacuum): 1.9 to 3.7 h each on 32 vCPUs (Intel Xeon).", "r²SCAN+U single point, out of memory (66 atoms, 64 k-points, spin-polarised, cell with vacuum): 20 s on 32 vCPUs (Intel Xeon).", "r²SCAN+U single point with band energies (110 atoms, 6 k-points, bands at 17 k-points, spin-polarised, cell with vacuum): 13 min on 16 vCPUs (Intel Xeon).", "r²SCAN+U single point with band energies (22 atoms, 3×3×3 k-mesh, bands at 1 k-point, spin-polarised): 24 s on 4 vCPUs (Intel Xeon).", "HSE06 single point with band energies (22 atoms, 3×3×3 k-mesh, bands at 1 k-point, spin-polarised): 66 s on 16 vCPUs (AMD EPYC).", "Together these used 224 vCPU-hours.", "These runs were for 5 cuts of its faces together."]}}